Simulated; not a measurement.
{"formula": "FeBrCl5", "space_group": "C2", "property": "relaxed structure and formation energy", "method": {"name": "r²SCAN+U+rVV10 (U = 2.5 eV on Fe)", "program": "dft", "known_error": "On oxides and halides with a U in our tests, it missed measured formation enthalpies by 0.03 eV per atom and volumes by 2% on average. Its competing phases and elements may have used any of our builds. Put on one zero, their energies agreed within 0.13 meV per atom in nine of ten, but about one magnetic run in fifty ended in another state."}, "notes": ["A learned potential took the relaxation's first steps, and DFT finished it. No distortion of lower symmetry was looked for, except any that an order of spins or orbitals brings, so the crystal may be unstable against one.", "The hull is built from a list of measured and predicted phases of these elements, in the same method. Most of those were relaxed by a learned potential and then loosely by DFT, which in a few left the potential's cell as it was.", "The energies of the metals with a U, and of O₂, F₂ and Cl₂, each have a shift that is fitted to measured formation enthalpies.", "A label such as Cl1 counts that element's sites, in the structure's order.", "The formation energy is relative to Fe's fitted energy, solid Br₂ and Cl₂'s fitted energy.", "Our list of phases has no other structure of this formula, so none was compared.", "r²SCAN+U+rVV10 can choose the wrong magnetic order, or give one to a crystal that really has none."], "caution": "Some of these results are doubtful; see the notes after them.", "values": {"formation_energy_eV_per_atom": -0.475, "energy_above_hull_meV_per_atom": 148, "band_gap_eV": 0.0, "states_at_fermi_level_per_eV_per_atom": 0.17, "unenhanced_sommerfeld_coefficient_mJ_per_K2_per_mol_of_atoms": 0.4, "density_g_per_cm3": 2.77, "volume_Å3_per_atom": 26.76, "magnetic_order": "antiferromagnetic", "kind_of_order_is_decided_in_this_method": false, "net_moment_μB_per_formula_unit": 0.0, "dimensions_of_bonding": 1, "is_polar": true, "nearest_neighbours_Å": {"Fe–Cl": 2.19, "Br–Cl": 2.38}, "neighbours": {"Fe": "5 Cl (3 at 2.19 and 2 at 2.37 Å) [FeCl₅ square pyramid]", "Br": "2 Cl at 2.38 Å (172° apart)", "Cl1": "1 Fe at 2.19 Å", "Cl2": "1 Fe at 2.19 Å", "Cl3": "1 Fe at 2.37 Å and 1 Br at 2.38 Å (Fe–Cl–Br 116°)"}, "lowest_mixture_of_other_formulas": [{"formula": "FeCl3", "space_group": "R-3", "share_of_atoms": 0.571, "formation_energy_eV_per_atom": -1.054, "structure_is_from": "the Materials Project"}, {"formula": "BrCl", "space_group": "Cmcm", "share_of_atoms": 0.286, "formation_energy_eV_per_atom": -0.076, "structure_is_from": "the Materials Project"}, {"formula": "Cl2", "share_of_atoms": 0.143}], "energy_above_that_mixture_meV_per_atom": 148}, "structure": {"cell": {"a": 10.497, "b": 6.157, "c": 7.656, "beta": 130.77}, "sites": [["Fe", "2a", 0, 0, 0], ["Br", "2b", 0, 0.4073, 0.5], ["Cl", "2a", 0, 0.3559, 0], ["Cl", "4c", 0.1423, 0.9293, 0.8893], ["Cl", "4c", 0.2261, 0.8794, 0.3786]], "relaxed_in": "r²SCAN+U+rVV10 (U = 2.5 eV on Fe)", "before_relaxation": {"source": "a calculated one from the Alexandria database", "space_group": "Imm2", "cell": {"a": 8.206, "b": 10.456, "c": 7.252}, "sites": [["Fe", "2a", 0, 0, 0], ["Br", "2b", 0, 0.5, 0.3143], ["Cl", "2a", 0, 0, 0.2966], ["Cl", "4c", 0.2111, 0, 0.7697], ["Cl", "4d", 0, 0.2055, 0.987]]}}, "notes_on_the_results": {"notes": ["The states at the Fermi level are averaged over about 0.1 eV. Its bands overlap so little that this average may be what gives it most of them, so they and the Sommerfeld coefficient are only rough.", "The crystal's relaxation began in space group Imm2 with 7 atoms in the primitive cell, and didn't keep that symmetry.", "The strongest bonds, judged by their lengths, form chains, and the shortest contact between those is Cl–Cl at 3.30 Å.", "The magnetic order is undecided, since the orders that were compared may have ended in different structures or states.", "Against the structure on which the magnetic orders were first compared, the lowest one's relaxation strains the crystal by up to 14.7% and shifts atoms by up to 1.33 Å.", "Occupations of the d shells' natural orbitals, out of 1 for each spin, with U = 2.5 eV on Fe: Fe, majority 1.00 × 4, 0.89 and minority 0.38, 0.26, 0.21, 0.16, 0.14.", "The electrons with a U may settle in several states, and this is the lowest that a search found in this cell.", "Any gap is under 0.05 eV, as the valence and conduction bands touch or nearly do.", "The crystal comes out as a metal with its U, which suits insulators: a U favours moments, and an order of charges or orbitals that would open a gap can be missed."]}, "run_times": {"relaxation_and_ground_state": ["The learned potential PET-OMat, first guess at the structure, which DFT may not use (7 atoms): 10 s on 4 vCPUs (AMD EPYC).", "r²SCAN+U+rVV10 single point, 22 runs: from 11 s (7 atoms, 96 k-points, light settings) to 35 s (14 atoms, 48 k-points, spin-polarised, light settings) on 4 vCPUs (Intel Xeon), summing to 7.0 min.", "r²SCAN+U+rVV10 single point, 15 runs (spin-polarised): from 7 s to 46 s (both of those: 14 atoms, 64 k-points, light settings) on 16 vCPUs, summing to 3.8 min.", "r²SCAN+U+rVV10 search for the lowest filling of the orbitals, 4 runs (spin-polarised, light settings): from 16 s (7 atoms, 16 k-points) to 72 s (14 atoms, 9 k-points) on 4 vCPUs (Intel Xeon), summing to 2.4 min.", "r²SCAN+U+rVV10 relaxation, 18 runs (spin-polarised): from 11 s (7 atoms, 500 k-points, 2 steps) to 2.2 min (14 atoms, 288 k-points, 5 steps) on 16 vCPUs, summing to 15 min.", "r²SCAN+U+rVV10 single point with band energies, 2 runs (14 atoms, 256 k-points, spin-polarised): 32 s (bands at 23 k-points) and 2.0 min (bands at 202 k-points) on 16 vCPUs (Intel Xeon).", "Together these used 6.2 vCPU-hours."]}}